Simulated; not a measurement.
{"guest": "Ti", "face": "MnP-type RhSi(011)", "about": "Ti in place of Rh, from the face inwards. That bears on whether it gathers at the face of a growing film of RhSi, or is buried in it. The face was cut from the crystal with a = 5.57, b = 3.11, c = 6.39 Å, with Si outermost.", "method": "Plane-wave PAW DFT in VASP 6.6.1, with its usual datasets at 450 eV. rev-vdW-DF2 made the structures, from the proposals of the learned potential PET-MAD. RPBE, BEEF-vdW and r²SCAN+rVV10 are single points on those, with all lengths scaled to each one's own lattice. The face is an ideal one, in a small cell with no other defect, and energies are electronic unless they say otherwise. The slab is Rh32Si32, 9.8 Å thick with its lowest 20 atoms held, in a cell of 0.79 nm² by 23.6 Å. Its k-mesh is 3×3 for structures and 4×4 shifted for energies, which are extrapolated from a Gaussian smearing of 0.2 eV, and have a dipole correction. The slab's runs have no spin, and each state was tested for a magnet from one start in rev-vdW-DF2. Against rev-vdW-DF2's, lengths are +0.8% in RPBE, +0.5% in BEEF-vdW, -0.5% in r²SCAN+rVV10. The guest is counted from solid Ti, and the atom that it replaces from solid Rh, which needn't be in equilibrium with this compound.", "search": "One Rh atom was replaced in each of 3 of its planes. At each site, PET-MAD relaxed 32 starts up to 1.5 Å off the site, and DFT the lowest one or two that stayed within 2.4 Å of it and left the other atoms on theirs. Any structure in which whole planes of the film had slid was set aside, even if lower, since these values are for the unfaulted film. The guest may be lower between the atoms, on top of the face, or where a neighbour has filled the site, none of which is sought here, and nor is any barrier.", "known_errors": ["Our check against measurements, mostly quoted ones, had only lone atoms in pure metals, with no halogen and only two on a lattice site. It added the interstitials' zero-point energies. For the deepest H's energy against the enthalpy of solution in the bulk, in 14 cases (H), rev-vdW-DF2 was off by a mean 0.11 eV (24% of their mean size), and by 21% in the changes between them, which met our mark. The first figure is 42% in RPBE, 52% in BEEF-vdW and 23% in r²SCAN+rVV10. For the face's state against the deepest, beside the enthalpy of segregation, in 15 cases (C, S, Si and H), rev-vdW-DF2 was off by a mean 0.29 eV (23% of their mean size), and by 56% in the changes between them, which missed our mark. The first figure is 25% in RPBE, 25% in BEEF-vdW and 30% in r²SCAN+rVV10. Those on a lattice site were off by 0.70 eV (50%) and 0.75 eV (79%), against measurements that we had marked beforehand as weak.", "In random samples, the differences between a case's states and tops moved by a mean 0.01 eV (1% of their mean size) and at most 0.10 eV, in 174 cases, with two more k-points each way in rev-vdW-DF2. Lone atoms' formation energies then moved by a mean 0.01 eV (1% of their mean size) and at most 0.14 eV, in 171 cases. The Bader charges' grid wasn't tested.", "Our DFT code, a second code with its own datasets, differed on the energies between states and tops by a mean 0.02 eV (1% of their mean size) and at most 0.14 eV, in 122 cases, and in r²SCAN+rVV10 by a mean 0.02 eV (1% of their mean size) and at most 0.15 eV, in 122 cases. It didn't repeat the formation energies.", "On lattice sites, a larger slab moved those differences in rev-vdW-DF2 by a mean 0.11 eV (13% of their mean size) and at most 0.53 eV, in 18 cases, and the formation energies by a mean 0.09 eV (5% of their mean size) and at most 0.59 eV, in 20 cases.", "Between the atoms, a larger slab moved those differences in rev-vdW-DF2 by a mean 0.08 eV (4% of their mean size) and at most 0.37 eV, in 9 cases, and the formation energies by a mean 0.05 eV (4% of their mean size) and at most 0.20 eV, in 9 cases.", "With three times the starts, on the same potential, 1 of 119 states and 1 of 15 tops were new or over 0.05 eV lower."], "sites": [{"site_under_the_outermost_atoms_Å": 0.5, "the_guest_lies": "in the site", "formation_energy_eV": {"rev-vdW-DF2": 0.99, "RPBE": 1.11, "BEEF-vdW": 1.05, "r²SCAN+rVV10": 1.01, "range": "0.12 eV, 12% of their mean size", "signs": "agree"}, "energy_over_that_at_3.3_Å_eV": {"rev-vdW-DF2": 0.19, "RPBE": 0.25, "BEEF-vdW": 0.21, "r²SCAN+rVV10": 0.13, "range": "0.12 eV, 62% of their mean size", "signs": "agree"}, "in_rev-vdW-DF2": {"move_off_the_site_Å": 0.42, "height_over_the_clean_face's_outermost_atoms_Å": -0.15, "nearest_neighbours_Å": {"Si": [2.48, 2.56, 2.56, 2.57, 2.69], "Rh": [2.72, 2.96, 3.01]}, "bader_charge_e": 1.2, "largest_move_of_a_film_atom_Å": 0.19, "it_and_its_neighbours_Å": "Ti 0.00 0.00 -0.15; Si 0.94 -2.29 0.01; Si -0.25 2.17 -1.48; Si -2.46 -0.66 0.07; Si 2.14 -0.63 -1.42; Si -0.15 -1.37 -2.46; Rh 2.03 1.71 -0.74; Rh -1.31 -2.58 -0.76; Rh -2.47 1.59 -0.79"}}, {"site_under_the_outermost_atoms_Å": 0.8, "the_guest_lies": "in the site", "formation_energy_eV": {"rev-vdW-DF2": 1.06, "RPBE": 1.19, "BEEF-vdW": 1.17, "r²SCAN+rVV10": 1.1, "range": "0.13 eV, 12% of their mean size", "signs": "agree"}, "energy_over_that_at_3.3_Å_eV": {"rev-vdW-DF2": 0.26, "RPBE": 0.33, "BEEF-vdW": 0.33, "r²SCAN+rVV10": 0.22, "range": "0.11 eV, 39% of their mean size", "signs": "agree"}, "in_rev-vdW-DF2": {"move_off_the_site_Å": 0.27, "height_over_the_clean_face's_outermost_atoms_Å": -0.54, "nearest_neighbours_Å": {"Si": [2.5, 2.51, 2.54, 2.6, 2.74], "Rh": [2.69, 2.78, 2.89, 3.03]}, "bader_charge_e": 1.25, "largest_move_of_a_film_atom_Å": 0.27, "it_and_its_neighbours_Å": "Ti 0.00 0.00 -0.54; Si -2.35 0.54 0.08; Si -1.13 2.10 -1.34; Si 2.32 0.41 -1.50; Si 0.05 -2.49 0.21; Rh 1.19 2.42 -0.58; Si -1.15 -1.44 -2.57; Rh -2.12 -1.80 -0.48; Rh 2.23 -1.83 -0.57; Rh 1.12 -0.93 -3.20"}}, {"site_under_the_outermost_atoms_Å": 3.3, "the_guest_lies": "in the site", "formation_energy_eV": {"rev-vdW-DF2": 0.8, "RPBE": 0.86, "BEEF-vdW": 0.84, "r²SCAN+rVV10": 0.88, "range": "0.08 eV, 9% of their mean size", "signs": "agree"}, "in_rev-vdW-DF2": {"move_off_the_site_Å": 0.22, "height_over_the_clean_face's_outermost_atoms_Å": -3.13, "nearest_neighbours_Å": {"Si": [2.55, 2.57, 2.58, 2.6, 2.6, 2.63], "Rh": [2.67, 2.75, 2.83, 2.86, 3.01]}, "bader_charge_e": 1.28, "largest_move_of_a_film_atom_Å": 0.25, "it_and_its_neighbours_Å": "Ti 0.00 0.00 -3.13; Si 2.43 -0.56 -2.60; Si 1.35 0.31 -5.30; Si 0.02 2.49 -2.45; Si 1.14 -2.05 -4.24; Si -2.26 -0.50 -4.31; Si -1.01 -1.50 -1.22; Rh -1.00 0.88 -0.82; Rh -1.17 -2.46 -3.48; Rh -2.16 1.80 -3.47; Rh 2.19 1.81 -3.44; Rh 1.23 -1.02 -0.59"}}], "run_times": ["rev-vdW-DF2 single points on a crystal at several volumes in VASP, 3 runs (1 to 8 atoms): 361 to 872 s each on 16 vCPUs (AMD EPYC).", "RPBE single points on a crystal at several volumes in VASP, 3 runs (1 to 8 atoms): 28 to 295 s each on 16 vCPUs (AMD EPYC, Intel Xeon).", "BEEF-vdW single points on a crystal at several volumes in VASP, 3 runs (1 to 8 atoms): 242 to 846 s each on 16 vCPUs (AMD EPYC, Intel Xeon).", "r²SCAN+rVV10 single points on a crystal at several volumes in VASP, 3 runs (1 to 8 atoms): 82 to 819 s each on 16 vCPUs (AMD EPYC).", "a search with the learned potential PET-MAD, 4 runs (64 atoms): 43 to 54 s each on 16 vCPUs (AMD EPYC, Intel Xeon).", "rev-vdW-DF2 relaxation of a slab in VASP, with the learned potential PET-MAD choosing the steps, 5 runs (64 atoms): 979 to 1,381 s each on 16 vCPUs (AMD EPYC, Intel Xeon).", "rev-vdW-DF2 single point on a slab in VASP, with Bader's charges by critic2, 4 runs (64 atoms): 573 to 755 s each on 16 vCPUs (AMD EPYC, Intel Xeon).", "RPBE, BEEF-vdW and r²SCAN+rVV10 single points on a slab in VASP, 4 runs (64 atoms): 2,163 to 2,935 s each on 16 vCPUs (AMD EPYC, Intel Xeon).", "rev-vdW-DF2 test for spin in VASP, 4 runs (64 atoms): 1,634 to 4,790 s each on 16 vCPUs (AMD EPYC, Intel Xeon)."]}